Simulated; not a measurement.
{"formula": "NiPS", "space_group": "P2_1/c", "property": "plasma frequency and Fermi velocity", "method": {"name": "r²SCAN", "program": "The DFT code and BoltzTraP2 26.3.1", "known_error": "In our tests on 28 metals, its plasma frequencies missed the measured ones by 13% in the median and were mostly too high, most of all in the magnets Fe and FeSn, at 1.7 and 2.6 times the measured."}, "notes": ["BoltzTraP2 interpolated the bands from 2220 irreducible k-points. The sums over the Fermi surface are at 300 K, without spin–orbit coupling. The plasma frequency is Drude's, unscreened. All electrons are taken to have one mean free path λ, which isn't calculated. Correlations that make electrons heavier are left out."], "caution": "The crystal's structure or ground state is in some doubt; see the notes after the results.", "values": {"plasma_frequency_eV": 3.05, "rms_fermi_velocity_1e5_m_per_s": 3.55, "resistivity_times_mean_free_path_1e-16_ohm_m2": 20.1, "lowest_plasma_frequency_eV": 1.52, "highest_plasma_frequency_eV": 3.97, "resistivity_times_mean_free_path_along_best_axis_1e-16_ohm_m2": 12.2, "resistivity_times_mean_free_path_along_worst_axis_1e-16_ohm_m2": 69.1}, "structure": {"cell": {"a": 5.493, "b": 4.913, "c": 7.044, "beta": 90.75}, "sites": [["Ni", "4e", 0.2486, 0.0367, 0.3369], ["P", "4e", 0.1273, 0.1359, 0.6366], ["S", "4e", 0.3689, 0.7049, 0.1326]], "relaxed_in": "r²SCAN", "starting_structure": "a calculated one from the Alexandria database"}, "ground_state": {"method": "r²SCAN", "program": "dft", "energy_above_hull_meV_per_atom": 92, "magnetic_order": "none"}, "notes_on_the_results": {"notes": ["The plasma frequency is 3.97 eV normal to the ab plane, 3.13 along b and 1.52 along a, with a root mean square of 3.05. On their own k-mesh, these sums have 0.45 states per eV and atom at the Fermi level.", "The resistivity times λ is 12.2 × 10⁻¹⁶ Ω m² along c, 19.1 along b and 69.1 along a, with a harmonic mean of 20.1.", "The remaining notes are on the crystal's structure and ground state.", "The crystal lies 92 meV per atom above another structure of this formula, one built by analogy with a form of PdPS, in space group Pbcn.", "Another structure of this formula, a measured one (COD 9012257) in space group P2_13, lies 59 meV per atom below the crystal."]}, "run_times": {"this_property": ["r²SCAN single point with band energies, 8 runs (12 atoms, 224 k-points): from 11 s (bands at 320 k-points) to 36 s (bands at 818 k-points) on 16 vCPUs, summing to 2.8 min.", "BoltzTraP2, band interpolation and Boltzmann transport, 4 runs (12 atoms, 4 bands): from 2 s (124 irreducible k-points) to 19 s (2,220 irreducible k-points) on 4 vCPUs (Intel Xeon), summing to 28 s.", "Together these used 46 vCPU-minutes."]}}